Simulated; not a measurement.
{"formula": "Co2NiSi", "space_group": "P4/mmm", "property": "magnetic ground state among collinear orders", "method": {"name": "r²SCAN", "program": "dft", "known_error": "On metals of V to Ni other than oxides and halides in our tests, it told rightly whether a magnet has a net moment or is an antiferromagnet in 82 of 96, made strong magnets' net moments 14% too large on average, and gave moments to 13 of 22 that have no magnetic order. Its competing phases and elements may have used any of our builds. Put on one zero, their energies agreed within 0.13 meV per atom in nine of ten, but about one magnetic run in fifty ended in another state."}, "notes": ["The moments are spins alone, and a site's is that within a sphere whose radius is about 0.4 of its atom's shortest bond.", "r²SCAN puts the magnetic metals Cr, Fe and Co too low in energy beside many of their compounds, so one that has been made can seem unstable, most of all where that element is among its competing phases.", "Plain r²SCAN's moments in the antiferromagnetic metals that we tested were about right where the measured ones are large, but 1 to 2 μB too high where those are about 2 μB or less. Plain r²SCAN also gives moments, small or large, to many metals that have no magnetic order."], "caution": "Some of these results are doubtful; see the notes after them.", "structure": {"cell": {"a": 3.422, "c": 3.651}, "sites": [["Co", "2e", 0, 0.5, 0.5], ["Ni", "1a", 0, 0, 0], ["Si", "1c", 0.5, 0.5, 0]], "relaxed_in": "r²SCAN", "starting_structure": "a calculated one from the Alexandria database"}, "values": {"magnetic_order": "antiferromagnetic", "kind_of_order_is_decided_in_this_method": true, "net_moment_μB_per_formula_unit": 0.0, "site_moments_μB": {"Co": [1.51, -1.51]}, "list_of_orders": [{"order": "the ground state's order (spins opposed in none of the Co–Co pairs at 2.41 Å, none at 3.41 Å and all at 3.64 Å)", "energy_meV_per_magnetic_atom": -76}, {"order": "parallel spins", "energy_meV_per_magnetic_atom": 0}, {"order": "spins opposed in half of the Co–Co pairs at 2.41 Å, half at 3.41 Å and all at 3.64 Å", "energy_meV_per_magnetic_atom": 37}, {"order": "spins opposed in half of the Co–Co pairs at 2.41 Å, all at 3.41 Å and none at 3.64 Å", "energy_meV_per_magnetic_atom": 58}, {"order": "spins opposed in all of the Co–Co pairs at 2.41 Å, none at 3.41 Å and all at 3.64 Å (1.0 μB on Co)", "energy_meV_per_magnetic_atom": 170}]}, "ground_state": {"method": "r²SCAN", "program": "dft", "energy_above_hull_meV_per_atom": 56}, "notes_on_the_results": {"notes": ["By their coarse meshes of k-points, the list's energies can be several meV off.", "Spins are parallel out to 3.42 Å, and opposed in all of the Co–Co pairs at 3.65 Å and in all at 4.38 Å. The spins form alternating (001) layers, 3.7 Å apart.", "This is the lowest state found from ten collinear starts. The list's distances and energies, per Co, are from rougher runs with fewer k-points, on the structure relaxed from parallel spins. With the two compared states relaxed and with the full k-points, this state lies 76 meV per Co below parallel spins. The list leaves out further states, from +60 up."]}}